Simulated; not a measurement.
{"formula": "GaN", "space_group": "F-43m", "property": "point defect", "of": {"defect": "C on N's site"}, "method": {"name": "HSE06 supercell at one k-point, with the atoms held where r²SCAN left them after a search in PBEsol, and corrected for its size", "program": "VASP 6.6.1, with our DFT code for the band gap and the permittivities, and pydefect 0.10.1 for the correction", "known_error": "Only two deep acceptors' levels were checked, which were 0.06 and 0.13 eV deeper than measured."}, "notes": ["Charges from +1 to −1 were calculated, in a supercell of 54 atoms whose images lie 9.5 Å apart. There, at one mean-value k-point, away from Γ, VASP relaxed seven defect structures with PBEsol, and then, with r²SCAN, the best at each charge that the defect held. A relaxation stops, often at its first step in the second functional, once it is predicted to gain under 4 meV more in the first or 8 meV in the second, and that gain is counted. One that runs out of steps may have up to 50 meV left. The size correction (after Kumagai and Oba) uses a static permittivity of 9.9.", "Each charge's spin was chosen in PBEsol, at a k-point that splits degenerate levels, so a higher one may be the true one. Only the nearest neighbours are listed, so longer bonds may be left out.", "The remaining notes are on the crystal's structure and ground state.", "The gap in r²SCAN is typically 20 to 30% too narrow, by our tests."], "caution": "Some of these results are doubtful; see the notes after them.", "structure": {"cell": {"a": 4.498}, "sites": [["Ga", "4a", 0, 0, 0], ["N", "4c", 0.25, 0.25, 0.25]], "relaxed_in": "r²SCAN", "starting_structure": "a calculated one from the Open Quantum Materials Database"}, "values": {"host_band_gap_eV": 3.0, "stable_charges": [1, 0, -1], "transition_levels": [{"charges": "+1/0", "above_valence_band_eV": 0.15, "below_conduction_band_eV": 2.86}, {"charges": "0/-1", "above_valence_band_eV": 1.08, "below_conduction_band_eV": 1.92}]}, "measured": ["Measured on GaN (P63mc): defect level above the valence band 0.29 eV (film, for C, donor level of C on N site, p-type Mg-doped, DLTS).", "Measured on GaN (P63mc): defect level above the valence band 0.29 eV (film, for C, donor level of C on N site, p-type, DLTS).", "Measured on GaN (cubic, F-43m): defect level above the valence band 215 meV, or 0.215 eV (film, for C, shallow acceptor, C on N site, temperature-dependent photoluminescence).", "Measured on GaN (P63mc): defect level above the valence band 0.29 eV (film, for C, donor, (+1/0) transition, C on N site, MOCVD p-type, DLTS).", "Measured on GaN (cubic, F-43m): defect level above the valence band 215 meV (film, for C, shallow acceptor, C on N site, temperature-dependent photoluminescence)."], "ground_state": {"method": "r²SCAN", "program": "our DFT code", "energy_above_hull_meV_per_atom": 7, "magnetic_order": "none"}, "repeats": [{"of": "the study of a defect in HSE06", "report": ["Our DFT code repeated one HSE06 run for each charge that counts, on the structure that was picked from VASP's runs, with its own PAW files. Counting from the valence-band top, it has (+1/0) at 0.12 eV (0.15 eV); (0/−1) at 1.06 eV (1.08 eV). VASP's values are in brackets. The gap, the step from the supercell's k-point to the true valence-band top and the permittivity weren't repeated. Our DFT code's orbitals weren't examined, so VASP's runs decide which states count."], "run_times": {"this_calculation": ["Our DFT code, HSE06 single point, 4 runs (54 atoms, 1 k-point): from 29 s (charged cell) to 55 s (spin-polarised, charged cell) on 16 vCPUs (AMD EPYC), summing to 2.7 min.", "pydefect, finite-size charge corrections, 2 runs: 2 s each on 4 vCPUs (Intel Xeon).", "Our DFT code, r²SCAN single point with band energies (2 atoms, 9×9×9 k-mesh, bands at 26 k-points): 4 s on 4 vCPUs (AMD EPYC).", "Together these used 44 vCPU-minutes."]}}], "notes_on_the_results": {"notes": ["VASP then ran HSE06 on four of the defect's structures and on the perfect cell, with the atoms held. Those are the states that were stable in r²SCAN or might become so, and the hybrid hasn't tested any other charge. The valence-band top is the perfect cell's highest level, moved by r²SCAN's step from its k-point to the true top, and the gap of 3.0 eV is HSE06's by our DFT code.", "As the Fermi level rises through the gap, the defect's charge goes from +1 to 0, then −1. (+1/0) lies 0.15 eV above the valence-band top and 2.86 eV below the conduction-band bottom. (0/−1) lies 1.08 eV above the valence-band top and 1.92 eV below the conduction-band bottom.", "Counting from the valence-band top, the study from r²SCAN's energies, in the same gap, has (+1/0) at 0.38 eV; (0/−1) at 1.20 eV. Not all of that study's levels are settled.", "At a charge of −1, it has 4 Ga at 1.92 Å, where N had 4 Ga at 1.95 Å. At a charge of 0, with one unpaired electron and 62% of the atoms' spin on one C and two N, it has 4 Ga at 1.94 to 2.00 Å, where N had 4 Ga at 1.95 Å. At a charge of +1, with two unpaired electrons and 31% of the atoms' spin on one C, it has 4 Ga at 1.97 to 2.01 Å, where N had 4 Ga at 1.95 Å.", "At a charge of +1, HSE06 leaves a force of 0.9 eV/Å, net of any in the perfect cell, on an atom, so that state might gain up to some tenths of an eV by relaxing.", "HSE06 often makes so wide a gap too narrow, by a few tenths of an eV or, in the widest, by over 2 eV, so levels may lie further from one edge or both than is given, and one just inside the true gap may be missed.", "The remaining notes are on the crystal's structure and ground state.", "The crystal lies 7 meV per atom above another structure of this formula, one from the Materials Project in space group P6_3mc."]}, "run_times": {"this_property": ["Our DFT code, r²SCAN single point (2 atoms, 7×7×7 k-mesh): 3 s on 4 vCPUs (Intel Xeon 6975P-C).", "Our DFT code, HSE06 single point (2 atoms, 7×7×7 k-mesh): 2 s on 16 vCPUs (AMD EPYC).", "Our DFT code, r²SCAN single point with band energies (2 atoms, 9×9×9 k-mesh, bands at 4 k-points): 5 s on 4 vCPUs (AMD EPYC).", "Our DFT code, r²SCAN DFPT Γ-point phonons, permittivity and Born charges with their ground state (2 atoms, 9×9×9 k-mesh, 9×9×9 k-mesh for the density and further k-points of its own for the field's response): 14 s on 4 vCPUs (Intel Xeon Platinum 8124M).", "pydefect, finite-size charge corrections, 13 runs: 2 to 3 s each on 4 vCPUs (AMD EPYC), summing to 27 s.", "Its runs, timed or not, include those on the perfect crystal, and the semilocal search for the defect's structures."]}}